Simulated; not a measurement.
{"formula": "BaAgSb", "space_group": "P6_3/mmc", "property": "point defect", "of": {"defect": "Te on Sb's site"}, "method": {"name": "HSE06 supercell at one k-point, with the atoms held where r²SCAN+rVV10 left them after a search in PBEsol, and corrected for its size", "program": "VASP 6.6.1, with our DFT code for the band gap and the permittivities, and pydefect 0.10.1 for the correction", "known_error": "Twenty donors' levels were 0.13 eV from measured ones on average, but the eight deeper than 0.1 eV were 0.3 off and the worst 1.2."}, "notes": ["Charges from +1 to −1 were calculated, in a supercell of 48 atoms whose images lie 9.7 Å apart. There, at one mean-value k-point, away from Γ, VASP relaxed eleven defect structures with PBEsol, and then, with r²SCAN+rVV10, the best at each charge that the defect held. A relaxation stops, often at its first step in the second functional, once it is predicted to gain under 4 meV more in the first or 8 meV in the second, and that gain is counted. One that runs out of steps may have up to 50 meV left. The size correction (after Kumagai and Oba) uses a static permittivity of 19 to 20 by axis.", "Only the nearest neighbours are listed, so longer bonds may be left out.", "A shallow level's depth isn't the hybrid's own, since the model takes its mass and permittivity from the study in r²SCAN.", "The remaining notes are on the crystal's structure and ground state.", "With spin–orbit coupling a gap in r²SCAN+rVV10 is usually too narrow, so it needn't be nearer the real one than the gap without."], "caution": "The crystal's structure or ground state is in some doubt; see the notes after the results.", "structure": {"cell": {"a": 4.843, "c": 9.202}, "sites": [["Ba", "2a", 0, 0, 0], ["Ag", "2c", "1/3", "2/3", 0.25], ["Sb", "2d", "1/3", "2/3", 0.75]], "relaxed_in": "r²SCAN+rVV10", "starting_structure": "a calculated one from the Materials Project"}, "values": {"host_band_gap_eV": 0.51, "stable_charges": [1, 0], "transition_levels": [{"charges": "+1/0", "above_valence_band_eV": 0.51, "below_conduction_band_eV": 0.0, "kind": "shallow donor"}]}, "ground_state": {"method": "r²SCAN+rVV10", "program": "our DFT code", "energy_above_hull_meV_per_atom": 0, "magnetic_order": "none"}, "notes_on_the_results": {"notes": ["VASP then ran HSE06 on three of the defect's structures and on the perfect cell, with the atoms held. Those are the states that were stable in r²SCAN or might become so, and the hybrid hasn't tested any other charge. The valence-band top is the perfect cell's highest level, moved by r²SCAN's step from its k-point to the true top, and the gap of 0.5 eV is HSE06's by our DFT code. These values leave out spin–orbit coupling, which narrows the ground state's gap by 0.16 eV.", "As the Fermi level rises through the gap, the defect's charge goes from +1 to 0. (+1/0) is shallow: no deeper state of its electron was found, and a hydrogen-like model with a calculated band mass of 0.28 free-electron masses binds it by under 0.01 eV. No negative state was found to be stable in the gap (though the crossing (+1/−1) lies only 0.35 eV inside the conduction band).", "Counting from the valence-band top, the study from r²SCAN+rVV10's energies, in the same gap, has (+1/0) shallow, under 0.01 eV from the conduction-band bottom by a hydrogen-like model.", "At a charge of +1, it has 3 Ag at 2.86 to 2.93 Å and 6 Ba at 3.64 to 3.70 Å, where Sb had 3 Ag at 2.80 Å and 6 Ba at 3.62 Å.", "The remaining notes are on the crystal's structure and ground state.", "In r²SCAN+rVV10, a gap as narrow as this crystal's is often half the real one, or less."]}, "run_times": {"this_property": ["Our DFT code, r²SCAN single point, 2 runs (6 atoms): 6 s (75 k-points) and 8 s (256 k-points) on 4 vCPUs (AMD EPYC).", "Our DFT code, r²SCAN single point with band energies, 4 runs (6 atoms): from 5 s (144 k-points, bands at 4 k-points) to 11 s (196 k-points, bands at 84 k-points) on 4 vCPUs (AMD EPYC), summing to 30 s.", "Our DFT code, HSE06 single point (6 atoms, 108 k-points): 20 s on 16 vCPUs (AMD EPYC).", "Our DFT code, r²SCAN DFPT Γ-point phonons, permittivity and Born charges with their ground state (6 atoms, 196 k-points, 726-point k-mesh for the density and further k-points of its own for the field's response): 65 s on 16 vCPUs (AMD EPYC).", "pydefect, finite-size charge corrections, 16 runs: 2 to 4 s each on 4 vCPUs, summing to 39 s.", "Its runs, timed or not, include those on the perfect crystal, and the semilocal search for the defect's structures."]}}